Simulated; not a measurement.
{"formula": "Cs2BiCuBr6", "space_group": "Fm-3m", "property": "band gap", "method": {"name": "HSE06, without phonons or spin–orbit coupling, but for the values that name the coupling", "program": "dft", "known_error": "In our tests on 56 compounds of Tl, Pb or Bi, HSE06 without spin–orbit coupling missed the measured gap by 0.5 eV on average, and was usually too wide."}, "notes": ["The change that spin–orbit coupling makes to the gap is from HSE06 made self-consistent with it.", "In our tests on 16 gaps under 4 eV, HSE06 with the coupling was 0.2 eV narrower than measured on average, and it can be 1 eV narrower in an ionic crystal.", "The remaining notes are on the crystal's structure and ground state.", "r²SCAN binds monovalent Cu in halides too weakly against divalent Cu and the metal, by 0.3 to 0.5 eV for each Cu atom in our tests against measurement. So it makes the real CuCl, CuBr and CuI unstable, and halides with less Cu too stable."], "structure": {"cell": {"a": 10.953}, "sites": [["Cs", "8c", 0.25, 0.25, 0.25], ["Bi", "4a", 0, 0, 0], ["Cu", "4b", 0.5, 0.5, 0.5], ["Br", "24e", 0.2609, 0, 0]], "relaxed_in": "r²SCAN+rVV10", "starting_structure": "a calculated one from the Alexandria database"}, "values": {"band_gap_eV": 1.61, "gap_type": "indirect", "valence_top_at": "X", "conduction_bottom_at": "L", "least_direct_gap_eV": 2.83, "least_direct_gap_at": "L", "band_gap_with_spin_orbit_eV": 1.34, "least_direct_gap_with_spin_orbit_eV": 1.92}, "ground_state": {"method": "r²SCAN+rVV10", "program": "dft", "energy_above_hull_meV_per_atom": 12, "band_gap_eV": 0.85, "band_gap_with_spin_orbit_eV": 0.71, "magnetic_order": "none"}, "run_times": {"this_property": ["HSE06 single point (10 atoms, 4×4×4 k-mesh): 22 s on 16 vCPUs (Intel Xeon).", "HSE06 single point with band energies (10 atoms, 16 k-points, bands at 1 k-point): 7 s on 16 vCPUs (AMD EPYC).", "HSE06+SOC single point with band energies (10 atoms, 16 k-points, bands at 1 k-point): 27 s on 16 vCPUs (AMD EPYC).", "Together these used 15 vCPU-minutes."]}}